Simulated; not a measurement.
{"formula": "NbPd12Zn3", "space_group": "P4/mmm", "property": "plasma frequency and Fermi velocity", "method": {"name": "r²SCAN", "program": "The DFT code and BoltzTraP2 26.3.1", "known_error": "In our tests on 28 metals, its plasma frequencies missed the measured ones by 13% in the median and were mostly too high, most of all in the magnets Fe and FeSn, at 1.7 and 2.6 times the measured."}, "notes": ["BoltzTraP2 interpolated the bands from 1467 irreducible k-points. The sums over the Fermi surface are at 300 K, without spin–orbit coupling. The plasma frequency is Drude's, unscreened. All electrons are taken to have one mean free path λ, which isn't calculated. Correlations that make electrons heavier are left out."], "structure": {"cell": {"a": 3.896, "c": 15.531}, "sites": [["Nb", "1a", 0, 0, 0], ["Pd", "1c", 0.5, 0.5, 0], ["Pd", "1d", 0.5, 0.5, 0.5], ["Pd", "2h", 0.5, 0.5, 0.2502], ["Pd", "4i", 0, 0.5, 0.1246], ["Pd", "4i", 0, 0.5, 0.3762], ["Zn", "1b", 0, 0, 0.5], ["Zn", "2g", 0, 0, 0.2554]], "relaxed_in": "r²SCAN", "starting_structure": "a calculated one from the Alexandria database"}, "values": {"plasma_frequency_eV": 3.58, "rms_fermi_velocity_1e5_m_per_s": 2.89, "resistivity_times_mean_free_path_1e-16_ohm_m2": 13.4, "lowest_plasma_frequency_eV": 2.53, "highest_plasma_frequency_eV": 4.01, "resistivity_times_mean_free_path_along_best_axis_1e-16_ohm_m2": 11.0, "resistivity_times_mean_free_path_along_worst_axis_1e-16_ohm_m2": 23.8}, "ground_state": {"method": "r²SCAN", "program": "dft", "energy_above_hull_meV_per_atom": 49, "magnetic_order": "none"}, "notes_on_the_results": {"notes": ["The plasma frequency is 4.01 eV in the ab plane and 2.53 along c, with a root mean square of 3.58. On their own k-mesh, these sums have 0.87 states per eV and atom at the Fermi level.", "The resistivity times λ is 11.0 × 10⁻¹⁶ Ω m² in the ab plane and 23.8 along c, with a harmonic mean of 13.4."]}, "run_times": {"this_property": ["r²SCAN single point with band energies, 11 runs (16 atoms, 196 k-points): from 7 s (bands at 44 k-points) to 70 s (bands at 489 k-points) on 16 vCPUs, summing to 6.8 min.", "BoltzTraP2, band interpolation and Boltzmann transport, 5 runs (16 atoms): from 3 s (13 bands, 44 irreducible k-points) to 19 s (13 bands, 1,467 irreducible k-points) on 4 vCPUs (AMD EPYC), summing to 37 s.", "Together these used 1.9 vCPU-hours."]}}